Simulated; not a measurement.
{"formula": "La2Pt3AgSn4", "space_group": "P-4m2", "property": "Mössbauer parameters", "of": {"nucleus": "119Sn"}, "method": {"name": "r²SCAN", "program": "dft", "known_error": "In our tests its isomer shifts missed 27 measured ones by 0.12 mm/s on average, and its splittings were typically a quarter off, and too large for tin(II)."}, "notes": ["The parameters are for atoms at rest. Velocities are for the γ ray of 23.87 keV. The splitting has the sign of eQVzz, for the excited level's tabulated quadrupole moment Q of −132 mb (Stone, IAEA, INDC(NDS)-0833, 2021). A site's number counts its element's sites in the structure's order.", "The isomer shift is against CaSnO₃ or SnO₂, from the density at the nucleus by a straight line that is fitted to the measured shifts of 27 sites. How well it ranks similar crystals hasn't been tested.", "Spin–orbit coupling is left out, which can move the gradients at and beside Pt and Sn. In our tests it moved some heavy elements' by next to nothing, and Bi's in Bi₂Se₃ by over half."], "structure": {"cell": {"a": 4.612, "c": 10.837}, "sites": [["La", "2g", 0, 0.5, 0.2463], ["Pt", "1a", 0, 0, 0], ["Pt", "2g", 0, 0.5, 0.6254], ["Ag", "1b", 0.5, 0.5, 0], ["Sn", "1c", 0.5, 0.5, 0.5], ["Sn", "1d", 0, 0, 0.5], ["Sn", "2g", 0, 0.5, 0.8671]], "relaxed_in": "r²SCAN", "starting_structure": "a calculated one from the Alexandria database"}, "values": {"sites": {"Sn1": {"isomer_shift_mm_per_s": 1.58, "quadrupole_splitting_mm_per_s": 0.77, "Vzz_1e21_V_per_m2": -9.34, "asymmetry": 0, "Vzz_axis": "along c"}, "Sn2": {"isomer_shift_mm_per_s": 1.6, "quadrupole_splitting_mm_per_s": 0.74, "Vzz_1e21_V_per_m2": -8.98, "asymmetry": 0, "Vzz_axis": "along c"}, "Sn3": {"isomer_shift_mm_per_s": 1.66, "quadrupole_splitting_mm_per_s": 0.15, "Vzz_1e21_V_per_m2": -1.82, "asymmetry": 0.06, "Vzz_axis": "at right angles to c"}}, "mean_isomer_shift_mm_per_s": 1.62}, "ground_state": {"method": "r²SCAN", "program": "dft", "energy_above_hull_meV_per_atom": 18, "magnetic_order": "none"}, "notes_on_the_results": {"notes": ["By Löwdin's projections, Sn1's valence shell holds 1.37 s and 2.79 p electrons, of which the p orbital along the axis of Vzz holds 1.05 electrons, and the two across it 0.87 each on average; Sn2's valence shell holds 1.37 s and 2.79 p electrons, of which the p orbital along the axis of Vzz holds 1.04 electrons, and the two across it 0.87 each on average; Sn3's valence shell holds 1.43 s and 3.05 p electrons, of which the p orbital along the axis of Vzz holds 1.02 electrons, and the two across it 1.01 each on average. These counts move charge from anions to cations, so they compare only between sites with like neighbours, and to about 0.03 electron. In our tests an imbalance of under 0.2 electron followed the gradient poorly. In a few test crystals an s electron was worth about +3.6 mm/s of shift, and a p electron −0.4."]}, "run_times": {"this_property": ["r²SCAN single point with electric field gradients (10 atoms, 1,690 k-points): 31 s on 16 vCPUs (AMD EPYC).", "r²SCAN single point with electric field gradients (10 atoms, 784 k-points): 56 s on 4 vCPUs (AMD EPYC).", "r²SCAN single point (10 atoms, 384 k-points): 45 s on 4 vCPUs (AMD EPYC).", "Together these used 15 vCPU-minutes."]}}